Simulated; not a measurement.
{"material": "amorphous La₀.₇Al₀.₃O₁.₅ on SiGe₃", "family": "amorphous insulators on silicon, germanium and other cubic channels", "design": {"channel": "SiGe3", "host": "La", "guest": "Al", "share": 0.3, "nitrogen": 0}, "what": "one periodic stack of amorphous La₀.₇Al₀.₃O₁.₅ and SiGe₃(001), with two interfaces", "formula": "Al14La32Ge64O85Si24", "method": "A stack is periodic, with two abrupt interfaces on SiGe₃(001), and has no native oxide, interlayer, hydrogen or fixed charge. The insulator has just enough extra anions to take the electrons of the faces' cut bonds. The channel is an unstrained, ordered cell of eight atoms, and not a random alloy. The insulator was melted and quenched between the faces by the learned potential PET-MAD, with every mass set to 25 u, under restraints that keep the channel whole, its back bonds free of anions, the anions apart and the film unpolarised. Then r²SCAN relaxed it for up to about eight steps at one k-point, with the channel's inner planes held, and lined up the two sides by the potentials at their atoms. The insulator's edges are medians over 6 cells of the glass alone, which PET-MAD quenched and r²SCAN relaxed. They are from PBE0 with 1/ε∞ of exact exchange, in one snapshot of PET-MAD's zero-point and 300 K vibrations. The channel's edges are HSE06's at r²SCAN's lattice, with the valence edge raised as spin–orbit coupling raises r²SCAN's. The code is our DFT code, but for the channel's lattice and spin–orbit shift and the glass's ε∞, which are VASP's.", "check_against_measurements": {"summary": "This method failed its check, against internal photoemission from one group on 12 channels and photoemission from seven groups on silicon. Between channels, a change in the insulator's conduction edge over the channel's valence edge was 0.68 eV off (root mean square), where 0.5 was allowed and predicting no change gives 0.70. A change of insulator was 0.69 eV off for electrons, against 0.64, and 0.87 for holes, against 0.92. Without silica, both were about twice as far off as predicting no change. Against internal photoemission, the conduction edges of insulators other than silica lay 0.5 eV too low on silicon, on average, and 0.5 eV too high on germanium. Barriers for holes were 0.7 eV too high on average, and Al₂O₃'s and HfO₂'s on silicon 0.9 to 2.3 eV too high. Nine of the alloy channels weren't compared, SiGe among them. The channel's gap, which the barrier for electrons subtracts, is unchecked, as are the density, the permittivity and the bonds.", "properties": {}}, "caveats": ["The potential feels no long-range field, and it sets where the ions near the interface end up, and so the interface's dipole. Melting eight pairs again in r²SCAN moved their mean barriers by up to 0.7 eV, and the standard errors leave that out.", "A stack has a gap if r²SCAN gives it over 0.3 eV at its one k-point. The others are averaged in, and the mean is unsound if they are the majority.", "By our own rule, a cell is partly crystallised if its cations' strongest Bragg peak is over half a perfect crystal's. Glassy ones have 0.15 to 0.4 of it, and some lie between.", "The hybrid's gaps of these glasses can miss those of real films by about 2 eV either way. Silica's is 9.9 eV against a measured 8.9 (Afanas'ev and Stesmans, 2000)."], "this_stack": {"electron_barrier_ev": 2.431, "hole_barrier_ev": 2.26, "r2scan_gap_at_one_k_point_ev": 1.258}, "mean_of_all_stacks": {"electron_barrier_ev": 2.613, "hole_barrier_ev": 2.075, "percent_with_a_gap": 80.0}, "partly_crystallised": false, "strongest_bragg_peak_of_the_cations": 0.221, "mean_atom_of_the_channel_faces": {"bonds_to_insulator_anions": 2.0, "bonds_to_insulator_cations": 0.0, "bonds_along_the_face": 0.0, "share_with_under_four_bonds": 0.062}, "largest_force_left_ev_angstrom": 0.542, "quench_ps": 13.8, "structure_from_learned_potential": {"lattice_angstrom": [[11.229, 0.0, 0.0], [0.0, 11.229, 0.0], [0.0, 0.0, 32.537]], "sites_fractional": [["Ge", 0.9931, 0.9884, 0.4284], ["Ge", 0.2859, 0.2634, 0.4332], ["Ge", 0.0266, 0.5115, 0.4276], ["Ge", 0.2316, 0.7411, 0.4225], ["Ge", 0.5291, 0.0164, 0.4297], ["Ge", 0.7309, 0.2447, 0.4281], ["Ge", 0.4821, 0.4908, 0.4362], ["Ge", 0.7852, 0.7712, 0.4315], ["Ge", 0.3806, 0.1201, 0.3875], ["Ge", 0.3737, 0.6171, 0.3875], ["Ge", 0.871, 0.1251, 0.3882], ["Ge", 0.8767, 0.6197, 0.3871], ["Si", 0.14, 0.3698, 0.3893], ["Si", 0.1241, 0.8814, 0.3826], ["Si", 0.6217, 0.3868, 0.3887], ["Si", 0.6379, 0.8752, 0.3889], ["Si", 0.2519, 0.0023, 0.3446], ["Si", 0.25, 0.4967, 0.3448], ["Si", 0.7507, 1.0, 0.345], ["Si", 0.7477, 0.4999, 0.3458], ["Ge", 0.004, 0.2511, 0.3474], ["Ge", 0.9992, 0.7506, 0.344], ["Ge", 0.5032, 0.255, 0.3458], ["Ge", 0.504, 0.7505, 0.3477], ["Ge", 0.1264, 0.1236, 0.302], ["Ge", 0.3736, 0.3764, 0.302], ["Ge", 0.1264, 0.6236, 0.302], ["Ge", 0.3736, 0.8764, 0.302], ["Ge", 0.6264, 0.1236, 0.302], ["Ge", 0.8736, 0.3764, 0.302], ["Ge", 0.6264, 0.6236, 0.302], ["Ge", 0.8736, 0.8764, 0.302], ["Ge", 0.0014, 0.9986, 0.2579], ["Ge", 0.2486, 0.2514, 0.2579], ["Ge", 0.0014, 0.4986, 0.2579], ["Ge", 0.2486, 0.7514, 0.2579], ["Ge", 0.5014, 0.9986, 0.2579], ["Ge", 0.7486, 0.2514, 0.2579], ["Ge", 0.5014, 0.4986, 0.2579], ["Ge", 0.7486, 0.7514, 0.2579], ["Ge", 0.3736, 0.1236, 0.2147], ["Ge", 0.3736, 0.6236, 0.2147], ["Ge", 0.8736, 0.1236, 0.2147], ["Ge", 0.8736, 0.6236, 0.2147], ["Si", 0.1264, 0.3764, 0.2147], ["Si", 0.1264, 0.8764, 0.2147], ["Si", 0.6264, 0.3764, 0.2147], ["Si", 0.6264, 0.8764, 0.2147], ["Si", 0.2486, 0.9986, 0.1726], ["Si", 0.2486, 0.4986, 0.1726], ["Si", 0.7486, 0.9986, 0.1726], ["Si", 0.7486, 0.4986, 0.1726], ["Ge", 0.0014, 0.2514, 0.1726], ["Ge", 0.0014, 0.7514, 0.1726], ["Ge", 0.5014, 0.2514, 0.1726], ["Ge", 0.5014, 0.7514, 0.1726], ["Ge", 0.1264, 0.1236, 0.1294], ["Ge", 0.3736, 0.3764, 0.1294], ["Ge", 0.1264, 0.6236, 0.1294], ["Ge", 0.3736, 0.8764, 0.1294], ["Ge", 0.6264, 0.1236, 0.1294], ["Ge", 0.8736, 0.3764, 0.1294], ["Ge", 0.6264, 0.6236, 0.1294], ["Ge", 0.8736, 0.8764, 0.1294], ["Ge", 0.0103, 0.9932, 0.085], ["Ge", 0.2452, 0.2538, 0.0838], ["Ge", 0.9958, 0.5054, 0.0854], ["Ge", 0.2481, 0.7494, 0.0837], ["Ge", 0.5042, 0.0002, 0.0849], ["Ge", 0.7489, 0.2478, 0.085], ["Ge", 0.5039, 0.4995, 0.0847], ["Ge", 0.7507, 0.747, 0.084], ["Ge", 0.3706, 0.1205, 0.0424], ["Ge", 0.3788, 0.6257, 0.041], ["Ge", 0.8769, 0.1145, 0.0448], ["Ge", 0.8772, 0.6255, 0.0372], ["Si", 0.1118, 0.3802, 0.0424], ["Si", 0.1285, 0.8695, 0.038], ["Si", 0.6316, 0.3788, 0.0421], ["Si", 0.6346, 0.8796, 0.0423], ["Si", 0.28, 0.973, 0.9984], ["Si", 0.2944, 0.5074, 0.9882], ["Si", 0.7774, 0.9807, 0.001], ["Si", 0.7723, 0.4713, 0.9971], ["Ge", 0.9771, 0.2611, 0.0032], ["Ge", 0.9965, 0.7579, 0.9903], ["Ge", 0.4866, 0.267, 0.0023], ["Ge", 0.497, 0.7664, 0.0007], ["Al", 0.8815, 0.5404, 0.8398], ["O", 0.7571, 0.7126, 0.4804], ["La", 0.0306, 0.0103, 0.9296], ["O", 0.5534, 0.7216, 0.9523], ["Al", 0.4816, 0.3499, 0.8438], ["O", 0.0859, 0.8919, 0.808], ["O", 0.8694, 0.8826, 0.9789], ["O", 0.5067, 0.5705, 0.4811], ["O", 0.2271, 0.0221, 0.6447], ["O", 0.4973, 0.1535, 0.6767], ["O", 0.3508, 0.2435, 0.5959], ["La", 0.1347, 0.2716, 0.7403], ["O", 0.6148, 0.8816, 0.636], ["La", 0.9247, 0.112, 0.6807], ["O", 0.4009, 0.8232, 0.6991], ["O", 0.6532, 0.3027, 0.7131], ["O", 0.3477, 0.821, 0.5958], ["La", 0.2307, 0.5405, 0.856], ["La", 0.7925, 0.9701, 0.8476], ["O", 0.3763, 0.3825, 0.9839], ["O", 0.2345, 0.04, 0.9579], ["La", 0.3903, 0.3783, 0.6517], ["O", 0.6275, 0.6546, 0.5537], ["O", 0.0435, 0.7142, 0.6292], ["La", 0.7669, 0.7237, 0.9235], ["O", 0.8745, 0.6795, 0.7051], ["Al", 0.13, 0.1401, 0.5066], ["O", 0.7166, 0.5175, 0.9538], ["O", 0.8549, 0.8768, 0.7736], ["O", 0.4767, 0.5975, 0.867], ["O", 0.044, 0.2124, 0.9576], ["O", 0.1825, 0.4304, 0.6294], ["O", 0.3685, 0.3819, 0.8797], ["O", 0.0522, 0.0382, 0.7344], ["O", 0.5137, 0.4127, 0.7948], ["O", 0.397, 0.5745, 0.6644], ["O", 0.7782, 0.3086, 0.4734], ["O", 0.2613, 0.1946, 0.4818], ["O", 0.1888, 0.0502, 0.5467], ["Al", 0.5298, 0.5428, 0.5341], ["O", 0.6257, 0.135, 0.4443], ["O", 0.734, 0.0737, 0.7181], ["O", 0.4991, 0.9802, 0.4817], ["O", 0.1696, 0.2385, 0.8072], ["La", 0.2547, 0.061, 0.8245], ["O", 0.0749, 0.2562, 0.6669], ["O", 0.626, 0.6392, 0.7346], ["O", 0.917, 0.096, 0.8045], ["O", 0.4853, 0.7461, 0.7981], ["La", 0.235, 0.937, 0.7127], ["O", 0.8879, 0.8908, 0.6666], ["O", 0.4078, 0.5463, 0.569], ["O", 0.0167, 0.6325, 0.8386], ["La", 0.7699, 0.2222, 0.7722], ["O", 0.8677, 0.3952, 0.8614], ["O", 0.1192, 0.6384, 0.4437], ["O", 0.7222, 0.0609, 0.9648], ["O", 0.2341, 0.5896, 0.7848], ["La", 0.2408, 0.2687, 0.925], ["O", 0.4361, 0.9987, 0.8653], ["O", 0.4678, 0.0416, 0.5574], ["La", 0.4255, 0.7884, 0.8613], ["O", 0.6084, 0.375, 0.8748], ["La", 0.4593, 0.2313, 0.7501], ["Al", 0.542, 0.0941, 0.8416], ["Al", 0.72, 0.3113, 0.5236], ["Al", 0.7212, 0.7603, 0.5304], ["O", 0.0391, 0.5297, 0.5537], ["O", 0.657, 0.867, 0.8928], ["O", 0.0829, 0.4685, 0.7152], ["La", 0.0114, 0.2511, 0.8518], ["La", 0.731, 0.8408, 0.7212], ["O", 0.6829, 0.91, 0.5376], ["La", 0.1095, 0.9025, 0.6016], ["La", 0.0439, 0.6265, 0.7588], ["O", 0.9179, 0.267, 0.7338], ["O", 0.8886, 0.1168, 0.8916], ["O", 0.311, 0.0855, 0.7562], ["La", 0.7795, 0.9648, 0.6043], ["O", 0.8411, 0.3835, 0.5483], ["O", 0.6509, 0.1699, 0.5319], ["O", 0.3925, 0.8864, 0.9828], ["La", 0.7497, 0.2736, 0.912], ["Al", 0.5927, 0.0274, 0.5237], ["O", 0.6823, 0.5645, 0.6415], ["O", 0.6403, 0.0657, 0.8018], ["La", 0.4327, 0.2473, 0.5342], ["Al", 0.979, 0.7615, 0.6762], ["La", 0.6257, 0.5859, 0.8084], ["O", 0.9103, 0.8627, 0.4493], ["O", 0.8577, 0.7516, 0.5579], ["Al", 0.0603, 0.4173, 0.6651], ["O", 0.0692, 0.2691, 0.5302], ["O", 0.9811, 0.0603, 0.6076], ["Al", 0.9847, 0.4014, 0.5259], ["O", 0.9799, 0.4789, 0.4779], ["O", 0.3954, 0.3642, 0.4551], ["La", 0.5447, 0.0094, 0.9334], ["O", 0.285, 0.8154, 0.4648], ["O", 0.1281, 0.3876, 0.8878], ["O", 0.2156, 0.7614, 0.866], ["O", 0.7697, 0.6313, 0.8627], ["La", 0.7656, 0.4989, 0.704], ["O", 0.9554, 0.8544, 0.8826], ["O", 0.7367, 0.1377, 0.6388], ["O", 0.1001, 0.7776, 0.7108], ["La", 0.403, 0.6523, 0.7359], ["La", 0.8401, 0.557, 0.5963], ["La", 0.2123, 0.608, 0.5931], ["Al", 0.6525, 0.1668, 0.683], ["La", 0.5196, 0.6924, 0.6248], ["O", 0.6415, 0.118, 0.8821], ["La", 0.0026, 0.6991, 0.5074], ["O", 0.1518, 0.1172, 0.8837], ["O", 0.8574, 0.3578, 0.9823], ["O", 0.1635, 0.4604, 0.003], ["La", 0.5086, 0.4982, 0.9246], ["La", 0.4362, 0.0056, 0.6291], ["O", 0.9167, 0.4548, 0.6495], ["Al", 0.0658, 0.7866, 0.8503], ["O", 0.3274, 0.3366, 0.7152], ["O", 0.5888, 0.3957, 0.5351], ["O", 0.5261, 0.2257, 0.9516], ["O", 0.049, 0.0553, 0.4724], ["Al", 0.9808, 0.9721, 0.7769], ["O", 0.3003, 0.5596, 0.9428], ["O", 0.8404, 0.5249, 0.7867], ["O", 0.1504, 0.77, 0.5452], ["La", 0.1421, 0.2088, 0.6016], ["O", 0.4432, 0.2047, 0.8262], ["La", 0.3295, 0.8902, 0.5262]]}, "structure_after_r2scan": {"lattice_angstrom": [[11.229, 0.0, 0.0], [0.0, 11.229, 0.0], [0.0, 0.0, 32.537]], "sites_fractional": [["Ge", 0.9932, 0.9891, 0.4277], ["Ge", 0.2848, 0.2649, 0.4326], ["Ge", 0.0238, 0.5131, 0.4261], ["Ge", 0.2325, 0.7395, 0.4237], ["Ge", 0.5261, 0.0196, 0.4293], ["Ge", 0.7315, 0.2413, 0.4285], ["Ge", 0.4833, 0.4886, 0.4353], ["Ge", 0.7855, 0.7729, 0.4309], ["Ge", 0.3782, 0.121, 0.3872], ["Ge", 0.3744, 0.6177, 0.3878], ["Ge", 0.8708, 0.1242, 0.3879], ["Ge", 0.8755, 0.6218, 0.3864], ["Si", 0.1384, 0.3711, 0.3892], ["Si", 0.1274, 0.8812, 0.3837], ["Si", 0.6248, 0.3847, 0.3892], ["Si", 0.6362, 0.8771, 0.3896], ["Si", 0.2515, 0.0019, 0.344], ["Si", 0.2508, 0.4976, 0.3445], ["Si", 0.7501, 0.9998, 0.3446], ["Si", 0.7475, 0.4998, 0.3452], ["Ge", 0.0038, 0.2507, 0.3468], ["Ge", 0.0009, 0.7524, 0.344], ["Ge", 0.5037, 0.2552, 0.3457], ["Ge", 0.5045, 0.7508, 0.3473], ["Ge", 0.1264, 0.1236, 0.302], ["Ge", 0.3736, 0.3764, 0.302], ["Ge", 0.1264, 0.6236, 0.302], ["Ge", 0.3736, 0.8764, 0.302], ["Ge", 0.6264, 0.1236, 0.302], ["Ge", 0.8736, 0.3764, 0.302], ["Ge", 0.6264, 0.6236, 0.302], ["Ge", 0.8736, 0.8764, 0.302], ["Ge", 0.0014, 0.9986, 0.2579], ["Ge", 0.2486, 0.2514, 0.2579], ["Ge", 0.0014, 0.4986, 0.2579], ["Ge", 0.2486, 0.7514, 0.2579], ["Ge", 0.5014, 0.9986, 0.2579], ["Ge", 0.7486, 0.2514, 0.2579], ["Ge", 0.5014, 0.4986, 0.2579], ["Ge", 0.7486, 0.7514, 0.2579], ["Ge", 0.3736, 0.1236, 0.2147], ["Ge", 0.3736, 0.6236, 0.2147], ["Ge", 0.8736, 0.1236, 0.2147], ["Ge", 0.8736, 0.6236, 0.2147], ["Si", 0.1264, 0.3764, 0.2147], ["Si", 0.1264, 0.8764, 0.2147], ["Si", 0.6264, 0.3764, 0.2147], ["Si", 0.6264, 0.8764, 0.2147], ["Si", 0.2486, 0.9986, 0.1726], ["Si", 0.2486, 0.4986, 0.1726], ["Si", 0.7486, 0.9986, 0.1726], ["Si", 0.7486, 0.4986, 0.1726], ["Ge", 0.0014, 0.2514, 0.1726], ["Ge", 0.0014, 0.7514, 0.1726], ["Ge", 0.5014, 0.2514, 0.1726], ["Ge", 0.5014, 0.7514, 0.1726], ["Ge", 0.1264, 0.1236, 0.1294], ["Ge", 0.3736, 0.3764, 0.1294], ["Ge", 0.1264, 0.6236, 0.1294], ["Ge", 0.3736, 0.8764, 0.1294], ["Ge", 0.6264, 0.1236, 0.1294], ["Ge", 0.8736, 0.3764, 0.1294], ["Ge", 0.6264, 0.6236, 0.1294], ["Ge", 0.8736, 0.8764, 0.1294], ["Ge", 0.0063, 0.9964, 0.0853], ["Ge", 0.2443, 0.253, 0.0849], ["Ge", 0.9958, 0.5065, 0.0853], ["Ge", 0.2461, 0.7512, 0.0852], ["Ge", 0.5007, 0.003, 0.0855], ["Ge", 0.7472, 0.249, 0.086], ["Ge", 0.5041, 0.4987, 0.0859], ["Ge", 0.7509, 0.7456, 0.0849], ["Ge", 0.3651, 0.1214, 0.0421], ["Ge", 0.3767, 0.6248, 0.044], ["Ge", 0.8669, 0.1128, 0.0448], ["Ge", 0.8745, 0.6259, 0.0374], ["Si", 0.1083, 0.3741, 0.044], ["Si", 0.1223, 0.8689, 0.0404], ["Si", 0.6289, 0.3768, 0.0428], ["Si", 0.6309, 0.8778, 0.0451], ["Si", 0.269, 0.972, 0.0002], ["Si", 0.2987, 0.5035, 0.9921], ["Si", 0.7671, 0.976, 0.0014], ["Si", 0.7642, 0.4742, 0.9975], ["Ge", 0.967, 0.2624, 0.0052], ["Ge", 0.9933, 0.7601, 0.9908], ["Ge", 0.4854, 0.2639, 0.0028], ["Ge", 0.4925, 0.7696, 0.0042], ["Al", 0.8464, 0.5511, 0.8308], ["O", 0.7587, 0.7156, 0.48], ["La", 0.0181, 0.0186, 0.9281], ["O", 0.5519, 0.7416, 0.9547], ["Al", 0.4633, 0.3633, 0.8462], ["O", 0.0613, 0.9057, 0.8091], ["O", 0.8684, 0.8857, 0.981], ["O", 0.5094, 0.5672, 0.4801], ["O", 0.1974, 0.0306, 0.6393], ["O", 0.4758, 0.1593, 0.6796], ["O", 0.3385, 0.2588, 0.5958], ["La", 0.1168, 0.298, 0.7417], ["O", 0.6127, 0.8954, 0.6394], ["La", 0.9042, 0.14, 0.6792], ["O", 0.3723, 0.8649, 0.6918], ["O", 0.63, 0.3198, 0.7139], ["O", 0.3602, 0.8182, 0.5917], ["La", 0.1999, 0.542, 0.8517], ["La", 0.7715, 0.9876, 0.8457], ["O", 0.3897, 0.3886, 0.9837], ["O", 0.2204, 0.0292, 0.9586], ["La", 0.3789, 0.3973, 0.6495], ["O", 0.6355, 0.649, 0.552], ["O", 0.0497, 0.7301, 0.6301], ["La", 0.7674, 0.7305, 0.9171], ["O", 0.8644, 0.7011, 0.7007], ["Al", 0.1236, 0.1487, 0.5053], ["O", 0.7039, 0.5207, 0.9552], ["O", 0.8319, 0.8962, 0.7728], ["O", 0.4518, 0.6283, 0.8614], ["O", 0.0385, 0.2137, 0.9607], ["O", 0.1739, 0.4471, 0.6285], ["O", 0.3456, 0.4055, 0.879], ["O", 0.0243, 0.0601, 0.7345], ["O", 0.5046, 0.4222, 0.7978], ["O", 0.3747, 0.6023, 0.656], ["O", 0.7809, 0.3003, 0.4743], ["O", 0.2581, 0.1968, 0.4811], ["O", 0.175, 0.061, 0.5466], ["Al", 0.5337, 0.5385, 0.533], ["O", 0.6212, 0.1374, 0.4454], ["O", 0.7202, 0.0904, 0.7161], ["O", 0.4889, 0.9854, 0.481], ["O", 0.1461, 0.2902, 0.8116], ["La", 0.2312, 0.1017, 0.8243], ["O", 0.0686, 0.273, 0.6681], ["O", 0.6008, 0.6637, 0.7251], ["O", 0.9037, 0.1157, 0.8062], ["O", 0.4589, 0.768, 0.7859], ["La", 0.204, 0.9751, 0.7091], ["O", 0.8939, 0.9138, 0.6593], ["O", 0.4145, 0.5436, 0.5686], ["O", 0.9822, 0.6414, 0.8328], ["La", 0.7547, 0.2486, 0.7738], ["O", 0.8367, 0.4014, 0.8467], ["O", 0.1177, 0.637, 0.4424], ["O", 0.7022, 0.0449, 0.9647], ["O", 0.2194, 0.6252, 0.7841], ["La", 0.223, 0.293, 0.9277], ["O", 0.413, 0.0002, 0.86], ["O", 0.4631, 0.0504, 0.5579], ["La", 0.3676, 0.8003, 0.8443], ["O", 0.5811, 0.3805, 0.8815], ["La", 0.4416, 0.2562, 0.75], ["Al", 0.5182, 0.1039, 0.8406], ["Al", 0.7209, 0.3044, 0.5242], ["Al", 0.7227, 0.7637, 0.5299], ["O", 0.0299, 0.5376, 0.5516], ["O", 0.6522, 0.8712, 0.8906], ["O", 0.0701, 0.4917, 0.714], ["La", 0.9837, 0.2701, 0.8569], ["La", 0.716, 0.8581, 0.7142], ["O", 0.6682, 0.9071, 0.5373], ["La", 0.0611, 0.9195, 0.597], ["La", 0.0269, 0.6519, 0.7566], ["O", 0.8969, 0.2953, 0.732], ["O", 0.8666, 0.1274, 0.8951], ["O", 0.2734, 0.126, 0.756], ["La", 0.7525, 0.009, 0.6003], ["O", 0.8392, 0.3831, 0.5479], ["O", 0.6617, 0.1599, 0.5351], ["O", 0.3844, 0.886, 0.9878], ["La", 0.71, 0.2644, 0.9177], ["Al", 0.5836, 0.0285, 0.5227], ["O", 0.6745, 0.5637, 0.6383], ["O", 0.6198, 0.093, 0.8009], ["La", 0.426, 0.2524, 0.5359], ["Al", 0.9738, 0.7821, 0.674], ["La", 0.5951, 0.6105, 0.7998], ["O", 0.9105, 0.8638, 0.4484], ["O", 0.8601, 0.7606, 0.5566], ["Al", 0.0539, 0.4343, 0.6642], ["O", 0.0672, 0.2793, 0.5281], ["O", 0.9505, 0.0941, 0.6032], ["Al", 0.9796, 0.4082, 0.524], ["O", 0.9729, 0.4815, 0.4757], ["O", 0.3943, 0.3642, 0.4541], ["La", 0.5265, 0.9852, 0.9301], ["O", 0.2776, 0.8057, 0.4686], ["O", 0.1008, 0.4064, 0.8946], ["O", 0.1748, 0.7554, 0.8679], ["O", 0.7377, 0.634, 0.858], ["La", 0.7575, 0.5118, 0.7017], ["O", 0.9271, 0.8563, 0.8827], ["O", 0.7101, 0.17, 0.6384], ["O", 0.0883, 0.8016, 0.7116], ["La", 0.3727, 0.6861, 0.7254], ["La", 0.8348, 0.5585, 0.5934], ["La", 0.2175, 0.6315, 0.5952], ["Al", 0.63, 0.1836, 0.6841], ["La", 0.5272, 0.6981, 0.6196], ["O", 0.6163, 0.1159, 0.8822], ["La", 0.0038, 0.7013, 0.5062], ["O", 0.1377, 0.1369, 0.886], ["O", 0.8493, 0.3597, 0.9833], ["O", 0.1714, 0.4392, 0.0034], ["La", 0.4937, 0.5377, 0.9205], ["La", 0.4192, 0.0009, 0.6326], ["O", 0.9094, 0.4654, 0.6484], ["Al", 0.034, 0.7925, 0.8484], ["O", 0.3153, 0.3667, 0.7145], ["O", 0.5888, 0.3892, 0.5333], ["O", 0.5199, 0.2076, 0.954], ["O", 0.044, 0.06, 0.4717], ["Al", 0.9584, 0.9895, 0.7771], ["O", 0.2957, 0.567, 0.9486], ["O", 0.8034, 0.5499, 0.7781], ["O", 0.1412, 0.7852, 0.5466], ["La", 0.1298, 0.2222, 0.6008], ["O", 0.4188, 0.2192, 0.8291], ["La", 0.3161, 0.9027, 0.5276]]}, "definitions": "The barrier for holes is the channel's valence edge less the insulator's, and that for electrons is the insulator's conduction edge less the channel's. By our own rule, the glass's valence edge passes over one filled level for every 20 anions, which in oxides usually puts it 0.2 to 0.7 eV under the highest, and with nitrogen can put it further. Its conduction edge passes over up to as many empty levels that are spread over fewer than ten atoms.", "run_times": ["r²SCAN and HSE06 on the channel's crystal in our DFT code (8 atoms): 227 s on 16 vCPUs (AMD EPYC).", "melt, quench and vibrations of the glass with PET-MAD, 6 runs (100 atoms): 1,392 to 1,941 s each on 4 vCPUs (AMD EPYC).", "r²SCAN relaxation of the glass in our DFT code, 6 runs (100 atoms): 110 to 1,092 s each on 16 vCPUs (AMD EPYC, Intel Xeon).", "levels of the glass in our DFT code, once with HSE06 and twice with dielectric-dependent PBE0, 6 runs (100 atoms): 223 to 820 s each on 16 vCPUs (AMD EPYC, Intel Xeon).", "melt and quench of the insulator on the channel with PET-MAD, 10 runs (219 atoms): 623 to 1,328 s each on 16 vCPUs (AMD EPYC, Intel Xeon).", "r²SCAN relaxation of the stack in our DFT code, 10 runs (219 atoms): 292 to 923 s each on 16 vCPUs (AMD EPYC, Intel Xeon)."]}